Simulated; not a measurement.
{"formula": "Sc4Pd3Ga", "space_group": "R-3m", "property": "vacancy", "of": {"defect": "Pd vacancy", "site": ["Pd", "6c", 0, 0, 0.2458], "charge": 0}, "method": {"name": "r²SCAN supercell, relaxed in a fixed cell", "program": "dft", "known_error": "In 25 pure metals the vacancy's energy was 0.3 eV from the measured one on average and up to 1.1 eV off; no alloy or metallic compound was checked, and of magnetic compounds only two oxides, whose O vacancies were 0.3 and 0.9 eV too high."}, "notes": ["It is in a supercell of 48 atoms that repeats every 9.4 Å.", "In the compound the chemical potential of Pd is at most its element's, and wherever it is lower, the vacancy costs less by as much.", "An element's sites are numbered in the order in which the structure lists them."], "values": {"formation_energy_with_its_atom_put_in_its_element_eV": 2.16, "the_same_with_no_atom_moved_eV": 2.23, "element_as": "fcc Pd (space group Fm-3m, ferromagnetic in r²SCAN, unlike the real metal; the moments lower that metal by about 10 meV per Pd atom)", "change_of_net_moment_muB": 0.0}, "structure": {"cell": {"a": 4.678, "c": 22.955}, "sites": [["Sc", "6c", 0, 0, 0.1224], ["Sc", "6c", 0, 0, 0.3732], ["Pd", "3a", 0, 0, 0], ["Pd", "6c", 0, 0, 0.2458], ["Ga", "3b", 0, 0, 0.5]], "relaxed_in": "r²SCAN", "starting_structure": "a calculated one from the Alexandria database"}, "ground_state": {"method": "r²SCAN", "program": "dft", "energy_above_hull_meV_per_atom": 1, "magnetic_order": "none"}, "notes_on_the_results": {"notes": ["Of the sites that DFT relaxed, the cheapest is Pd2.", "Relaxing moves the nearest atoms: 8 Sc by 0.04 Å inwards on average; 3 Ga by under 0.01 Å; 3 Pd by 0.04 Å outwards.", "A learned potential (PET-OMat) gave DFT its first guesses, and found no other low minimum by pushing the atoms around this vacancy. Also relaxed: Pd1, 0.03 eV higher (its largest move is Pd's 0.14 Å)."]}, "run_times": {"this_property": ["The learned potential PET-OMat, relaxations of a supercell with a vacancy (47 atoms, 2 defect positions): 47 s on 16 vCPUs (AMD EPYC).", "r²SCAN relaxation in a fixed cell, 3 runs (3×3×3 k-mesh): from 33 s (47 atoms, 4 steps) to 2.3 min (47 atoms, 5 steps) on 16 vCPUs, summing to 4.1 min.", "r²SCAN single point, 9 runs: from 32 s (47 atoms, 3×3×3 k-mesh) to 3.1 min (47 atoms, 180 k-points) on 16 vCPUs, summing to 13 min.", "r²SCAN single point (8 atoms, 162 k-points): 13 s on 4 vCPUs (AMD EPYC).", "Together these used 4.8 vCPU-hours.", "Its runs, timed or not, include those on the perfect crystal, but not any shared ones behind its element's energy."]}}